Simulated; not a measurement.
{"series": "Capture at the levels of C_Si–v_Si in α-quartz SiO₂", "what_changes": "the charge", "about": "These values are gathered from the members' own records, and the series may have further members that aren't given here. A pair of members is compared in the methods that have both. The methods disagree on it if two put it in opposite orders, each by more than any stated margin, and it's otherwise too close to tell if one is within that margin. Signs are counted likewise. A percentage is null where the mean size is within the margin. Agreement between methods doesn't show that they're right.", "quantities": [{"quantity": "the level above the valence band, in eV", "methods_and_checks": ["DFT, in supercells of 120 to 224 sites, with the screened hybrid HSE06, r²SCAN with 1/ε∞ of exact exchange (DD-r²SCAN), the middle-range hybrid HISS and plain r²SCAN. Each has its own band edges and its own curves, along the line between the two charges' minima. A small v is a vacancy. HSE06's levels passed their lab check, missing 55 measured ones, mostly in Si, Ge and GaN, by 0.13 eV on average (10% of the gap), while HISS's and r²SCAN's failed it. HSE06's differences within a host missed by 0.14 eV, nearly their own mean size, its only three in oxides were about 0.4 eV too shallow, and no gate oxide or silicon nitride was checked."], "members": [{"member": "(0/-1)", "note": "Its own record has further notes.", "HSE06": 3.93, "DD-r²SCAN": 5.61, "HISS": 4.63, "r²SCAN": 2.96}, {"member": "(-1/-2)", "note": "Its own record has further notes.", "HSE06": 4.02, "DD-r²SCAN": 6.01, "HISS": 4.8, "r²SCAN": 3.09}, {"member": "(-2/-3)", "note": "Its own record has further notes.", "HSE06": 5.55, "r²SCAN": 4.37}], "agreement": {"margin": 0.03, "all methods": {"on_each_member's_sign": {"disagree": 0}, "on_each_pair's_order": {"disagree": 0}}, "r²SCAN against HSE06": {"on_each_member's_sign": {"disagree": 0}, "on_each_pair's_order": {"disagree": 0}, "mean_difference": -1.03, "mean_absolute_difference_as_percent_of_the_mean_size": 22.8, "mean_absolute_difference_in_changes_between_members_as_percent_of_their_mean_size": 15.4}, "DD-r²SCAN against HSE06": {"on_each_member's_sign": {"disagree": 0}, "on_each_pair's_order": {"disagree": 0}, "mean_difference": 1.84, "mean_absolute_difference_as_percent_of_the_mean_size": 46.2, "mean_absolute_difference_in_changes_between_members_as_percent_of_their_mean_size": 344.4}, "HISS against HSE06": {"on_each_member's_sign": {"disagree": 0}, "on_each_pair's_order": {"disagree": 0}, "mean_difference": 0.74, "mean_absolute_difference_as_percent_of_the_mean_size": 18.6, "mean_absolute_difference_in_changes_between_members_as_percent_of_their_mean_size": 88.9}}}, {"quantity": "the mean of the two charges' relaxation energies, in eV", "methods_and_checks": ["DFT, in supercells of 120 to 224 sites, with the screened hybrid HSE06, r²SCAN with 1/ε∞ of exact exchange (DD-r²SCAN), the middle-range hybrid HISS and plain r²SCAN. Each has its own band edges and its own curves, along the line between the two charges' minima. A small v is a vacancy. These missed their lab check: 20 in HSE06, mostly in GaN, were too large by 0.17 eV on average (53% of their mean), as an offset and not a factor, though changes within a host were good to 28%."], "members": [{"member": "(0/-1)", "note": "Its own record has further notes. HSE06's, DD-r²SCAN's, HISS's and r²SCAN's rest on an extended curve.", "HSE06": 4.03, "DD-r²SCAN": 4.77, "HISS": 4.62, "r²SCAN": 3.3}, {"member": "(-1/-2)", "note": "Its own record has further notes.", "HSE06": 1.35, "DD-r²SCAN": 1.43, "HISS": 1.42, "r²SCAN": 1.19}, {"member": "(-2/-3)", "note": "Its own record has further notes. HSE06's and r²SCAN's rest on an extended curve.", "HSE06": 3.65, "r²SCAN": 3.08}], "agreement": {"margin": 0.03, "all methods": {"on_each_member's_sign": {"disagree": 0}, "on_each_pair's_order": {"disagree": 0}}, "r²SCAN against HSE06": {"on_each_member's_sign": {"disagree": 0}, "on_each_pair's_order": {"disagree": 0}, "mean_difference": -0.487, "mean_absolute_difference_as_percent_of_the_mean_size": 16.2, "mean_absolute_difference_in_changes_between_members_as_percent_of_their_mean_size": 21.3}, "DD-r²SCAN against HSE06": {"on_each_member's_sign": {"disagree": 0}, "on_each_pair's_order": {"disagree": 0}, "mean_difference": 0.41, "mean_absolute_difference_as_percent_of_the_mean_size": 15.2, "mean_absolute_difference_in_changes_between_members_as_percent_of_their_mean_size": 24.6}, "HISS against HSE06": {"on_each_member's_sign": {"disagree": 0}, "on_each_pair's_order": {"disagree": 0}, "mean_difference": 0.33, "mean_absolute_difference_as_percent_of_the_mean_size": 12.3, "mean_absolute_difference_in_changes_between_members_as_percent_of_their_mean_size": 19.4}}}, {"quantity": "the classical barrier to capturing an electron, in eV, where the level is in the gap and the curves give one under 2.5", "methods_and_checks": ["DFT, in supercells of 120 to 224 sites, with the screened hybrid HSE06, r²SCAN with 1/ε∞ of exact exchange (DD-r²SCAN), the middle-range hybrid HISS and plain r²SCAN. Each has its own band edges and its own curves, along the line between the two charges' minima. A small v is a vacancy. These missed their lab check: half of 16 in HSE06 were 0.12 to 2.3 eV where the measured activation energy is under 0.09, so a high one doesn't show that the real capture is slow."], "members": [{"member": "(0/-1)", "note": "Its own record has further notes. HSE06's is 0.0 to 0.2, by where the extension begins."}, {"member": "(-1/-2)", "note": "Its own record has further notes."}, {"member": "(-2/-3)", "note": "Its own record has further notes."}]}, {"quantity": "the classical barrier to capturing a hole, in eV, where the level is in the gap and the curves give one under 2.5", "methods_and_checks": ["DFT, in supercells of 120 to 224 sites, with the screened hybrid HSE06, r²SCAN with 1/ε∞ of exact exchange (DD-r²SCAN), the middle-range hybrid HISS and plain r²SCAN. Each has its own band edges and its own curves, along the line between the two charges' minima. A small v is a vacancy. These missed their lab check: half of 16 in HSE06 were 0.12 to 2.3 eV where the measured activation energy is under 0.09, so a high one doesn't show that the real capture is slow."], "members": [{"member": "(0/-1)", "note": "Its own record has further notes. HSE06's rests on an extended curve.", "HSE06": 0.0, "HISS": 0.04, "r²SCAN": 0.04}, {"member": "(-1/-2)", "note": "Its own record has further notes. HSE06's, HISS's and r²SCAN's rest on an extended curve."}, {"member": "(-2/-3)", "note": "Its own record has further notes. HSE06's is not found, as the level stops moving."}]}]}